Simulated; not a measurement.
{"formula": "UBr2F", "space_group": "R3m", "property": "effective masses", "method": {"name": "r²SCAN+rVV10 without spin–orbit coupling or phonons, as the bare bands' conductivity masses, averaged over each edge's carriers at 300 K", "program": "The DFT code and BoltzTraP2 26.3.1", "known_error": "We have no test on magnets or on bands as narrow as its holes', whose masses depend strongly on the functional, and whose real carriers often hop as small polarons."}, "notes": ["A carrier's mass is the harmonic mean over directions.", "The distance to the next band is the least at one k-point, among the states within 0.1 eV of the edge.", "The masses are averaged over magnetic domains.", "A density-of-states mass is that of one band with both spins which would hold as many carriers.", "The moments are held in their order, which a real crystal may have lost at 300 K. Another order, even of nearly the same energy, can halve or double a heavy mass.", "Values are capped at 50 mₑ. A heavier mass is only rough, and the interpolation's noise can make it far too light.", "In reality an actinide's 5f bands are much changed by spin–orbit coupling and by correlation, which are left out, so the figures for any edge that is made of them are only a rough guide.", "Coordinates of k are in the reciprocal axes of the conventional cell.", "The remaining notes are on the crystal's structure and ground state.", "A partly filled 5f shell has several states in r²SCAN, and a calculation can end in one that is up to 0.1 eV per atom above the lowest, with another gap and another ranking of the magnetic orders.", "The ground state's moments on uranium are the spins alone, without the orbital moments that spin–orbit coupling brings. The real moments on uranium, and their order, may be quite different, or they may vanish.", "r²SCAN puts the filled 5f levels of uranium too high and the empty ones too low, so the real gap may be much wider than r²SCAN's, as it was by 1.5 to 2 eV in our tests of three dioxides.", "With spin–orbit coupling a gap in r²SCAN+rVV10 is usually too narrow, so it needn't be nearer the real one than the gap without.", "r²SCAN+rVV10 can choose the wrong magnetic order, or give one to a crystal that really has none."], "caution": "Some of these results are doubtful; see the notes after them.", "structure": {"cell": {"a": 4.177, "c": 20.87}, "sites": [["U", "3a", 0, 0, 0], ["Br", "3a", 0, 0, 0.2401], ["Br", "3a", 0, 0, 0.4265], ["F", "3a", 0, 0, 0.6666]], "relaxed_in": "r²SCAN+rVV10", "starting_structure": "a calculated one from the Alexandria database"}, "values": {"electron_mass_mₑ": 0.91, "electron_masses_by_direction_mₑ": {"in the ab plane": 0.68, "along c": 2.7}, "electron_density_of_states_mass_mₑ": 0.62, "effective_density_of_conduction_states_at_300_K_per_cm3": 1.2e+19, "conduction_bottom_at": "zone-boundary point k = (0, 0, 1.5)", "distance_to_the_next_conduction_band_of_its_spin_eV": 0.27, "distance_to_the_conduction_bottom_of_the_other_spin_eV": 0.71, "hole_mass_mₑ": 29, "hole_masses_by_direction_mₑ": {"in the ab plane": 21, "along c": "over 50"}, "hole_density_of_states_mass_mₑ": 16, "effective_density_of_valence_states_at_300_K_per_cm3": 1.6e+21, "valence_top_at": "zone-boundary point k = (0.5, 0, 0.5)", "distance_to_the_next_valence_band_of_its_spin_eV": 0.16, "distance_to_the_valence_top_of_the_other_spin_eV": "over 3"}, "ground_state": {"method": "r²SCAN+rVV10", "program": "dft", "energy_above_hull_meV_per_atom": 0, "magnetic_order": "ferromagnetic", "kind_of_order_is_decided_in_this_method": false}, "notes_on_the_results": {"notes": ["Holes, whose edge lies at the zone-boundary point k = (0.5, 0, 0.5): 20.9 mₑ in the ab plane and 130 along c, with a harmonic mean of 29.0. Their density-of-states mass, that of one band with both spins which would hold as many carriers as all their valleys do, is 16.2 mₑ. At the edge's own wavevector, the next band of its spin lies 0.25 eV lower. Among the states within 0.1 eV of the edge, that vertical distance falls to about 0.16 eV. The other spin's edge lies about 3.01 eV lower.", "The gap of these bands, 0.98 eV, is well under HSE06's, 2.25, so their edges may be other states than the real ones, or have other shapes.", "The remaining notes are on the crystal's structure and ground state.", "The magnetic order is undecided, since the lowest states are too close to rank with confidence.", "The gap depends on the order: in r²SCAN+rVV10 and on the same k-points, another state, with opposed spins and no net moment, has a gap that is 0.31 eV wider.", "A distortion to a lower symmetry shifts atoms by up to 0.02 Å, which is averaged out in the structure that is given."]}, "run_times": {"this_property": ["r²SCAN+rVV10 single point with band energies, 5 runs (4 atoms, 375 k-points, spin-polarised): from 90 s (bands at 320 k-points) to 1.9 min (bands at 141 k-points) on 16 vCPUs (AMD EPYC), summing to 8.6 min.", "BoltzTraP2, band interpolation and Boltzmann transport (4 atoms, 6 bands, 468 irreducible k-points): 10 s on 4 vCPUs (AMD EPYC).", "Together these used 2.3 vCPU-hours."]}}